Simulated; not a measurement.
{"formula": "Sc3Ni8Pd", "space_group": "R3m", "property": "electric field gradients and quadrupole couplings", "method": {"name": "r²SCAN", "program": "our DFT code", "known_error": "In our tests on 74 crystals, none a known magnet or with a U, 83 quadrupole couplings lay typically 10% from the measured ones, but small ones can be far off, and in four salts with nearly degenerate d orbitals Fe's Mössbauer splittings were mostly 1.6 to 3 times too large."}, "notes": ["The gradients are for atoms at rest. Vzz is the tensor's principal value of largest size. A coupling is the size of eQVzz/h, for the isotope's tabulated quadrupole moment Q (Stone, IAEA, INDC(NDS)-0833, 2021). A site's number counts its element's sites in the structure's order.", "The gradient at Pd is what is left of large parts that cancel. In our repeats of gradients over 0.3 × 10²¹ V/m² that passed our other checks, our DFT code's and VASP's sizes differed by over a quarter at 3 of 36 sites of Pd and 12 of 55 of Pt.", "The gradient at Ni1, Ni2, Ni3 and Ni4 is less sure than the known error says. In our repeats of gradients over 0.3 × 10²¹ V/m² that passed our other checks, our DFT code's and VASP's sizes differed by over a quarter at 17 of 48 sites of Ni and 12 of 44 of Ir, against 4% of all others.", "The gradients are those of the magnetic state, whose order, uneven filling of the orbitals or slight distortion can give a site a gradient or an asymmetry that the structure's symmetry forbids. Where it makes a site's atoms differ, the largest is given. An NQR line leaves out the hyperfine field of that order, which would split it."], "caution": "Some of these results are doubtful; see the notes after them.", "values": {"sites": {"Sc1": {"Vzz_1e21_V_per_m2": 1.28, "asymmetry": 0.0, "Vzz_axis": "along c", "isotope": "45Sc", "quadrupole_coupling_size_MHz": 6.82, "highest_NQR_line_MHz": 1.46}, "Sc2": {"Vzz_1e21_V_per_m2": -0.15, "asymmetry": 0.0, "Vzz_axis": "along c (towards a neighbouring Sc)", "isotope": "45Sc", "quadrupole_coupling_size_MHz": 0.788, "highest_NQR_line_MHz": 0.169}, "Sc3": {"Vzz_1e21_V_per_m2": 0.15, "asymmetry": 0.0, "Vzz_axis": "along c (towards a neighbouring Pd)", "isotope": "45Sc", "quadrupole_coupling_size_MHz": 0.81, "highest_NQR_line_MHz": 0.174}, "Ni1": {"Vzz_1e21_V_per_m2": 0.59, "asymmetry": 0.0, "isotope": "61Ni", "quadrupole_coupling_size_MHz": 2.3, "highest_NQR_line_MHz": 1.15}, "Ni2": {"Vzz_1e21_V_per_m2": -2.94, "asymmetry": 0.0, "isotope": "61Ni", "quadrupole_coupling_size_MHz": 11.5, "highest_NQR_line_MHz": 5.77}, "Ni3": {"Vzz_1e21_V_per_m2": -2.98, "asymmetry": 0.93, "isotope": "61Ni", "quadrupole_coupling_size_MHz": 11.7, "highest_NQR_line_MHz": 6.63}, "Ni4": {"Vzz_1e21_V_per_m2": 2.17, "asymmetry": 0.74, "isotope": "61Ni", "quadrupole_coupling_size_MHz": 8.52, "highest_NQR_line_MHz": 4.63}, "Pd": {"Vzz_1e21_V_per_m2": 0.35, "asymmetry": 0.0, "isotope": "105Pd", "quadrupole_coupling_size_MHz": 5.58, "highest_NQR_line_MHz": 1.68}}}, "structure": {"cell": {"a": 4.794, "c": 23.559}, "sites": [["Sc", "3a", 0, 0, 0], ["Sc", "3a", 0, 0, 0.131], ["Sc", "3a", 0, 0, 0.5167], ["Ni", "3a", 0, 0, 0.3198], ["Ni", "3a", 0, 0, 0.8195], ["Ni", "9b", 0.1667, 0.8333, 0.4033], ["Ni", "9b", 0.1684, 0.8316, 0.9023], ["Pd", "3a", 0, 0, 0.6358]], "relaxed_in": "r²SCAN", "starting_structure": "a calculated one from the Alexandria database"}, "ground_state": {"method": "r²SCAN", "program": "our DFT code", "energy_above_hull_meV_per_atom": 1, "magnetic_order": "ferromagnetic", "kind_of_order_is_decided_in_this_method": false}, "notes_on_the_results": {"notes": ["At Ni1, Ni2, Ni3, Ni4 and Pd, a coarser mesh of k-points may change the gradient by up to a quarter, or by 0.04 × 10²¹ V/m² where it is small.", "Where the asymmetry is near 1, Vzz's sign and axis say little.", "The remaining notes are on the crystal's structure and ground state.", "The magnetic order is undecided, since the lowest states are too close to rank with confidence. DFT often gives a metal weak moments that the real one lacks, so this one's may not be real."]}, "run_times": {"this_property": ["Our DFT code, r²SCAN single point with electric field gradients, 2 runs (12 atoms, spin-polarised): 70 s (784 k-points) and 99 s (1,323 k-points) on 16 vCPUs (AMD EPYC)."]}}